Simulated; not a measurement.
{"formula": "Rh2IrZn", "space_group": "P4/mmm", "property": "orbital make-up of the electronic states", "method": {"name": "r²SCAN, with Löwdin's projections of the states", "program": "our DFT code", "known_error": "In our tests on 61 crystals, our DFT code and VASP agreed within 0.05 eV on a centre and 1 point on a share nine times in ten, but another choice of orbitals often changes a share by 10 to 60% of itself, and typically moves a centre by 0.1 eV, or by 0.3 for an early metal's d and 0.7 for a metal's p."}, "notes": ["Our DFT code projects the states on free atoms' orbitals, made orthogonal by Löwdin's method, and our own script averages over energy, so counts and shares are approximate.", "A shell's centre is the mean energy of the middle 80% of its filled states, over all its element's atoms, and its marks are the means around their 10% and 90% points. Its count includes its share of the bonds, so a formally empty shell has one too.", "In our tests against measurement (in arXiv:1505.05245 and arXiv:2007.11150), r²SCAN put the d states of Zn and Cd 1.6 to 3.2 eV too high.", "Energies are from the Fermi level, and states are counted down to −12 eV, or −17 for Zn 3d. A shell may have gaps between its marks, so its centre is a mean and needn't be a level. Weight in a distant band can pull a mark far out, and the centre too.", "Densities of states are of both spins, and are converged to about 5%, except beside narrow peaks and in dips. Those at the Fermi level are averaged over about 0.1 eV, so beside a steep edge they take in its tail.", "The rest of the states lies in shells that aren't named, such as most elements' outer s, or in no orbital, as between the atoms. Most metals' empty p shells aren't projected on, so their neighbours' counts and shares take in part of that weight.", "These states are calculated without spin–orbit coupling, which would split Ir 5d."], "structure": {"cell": {"a": 2.728, "c": 7.38}, "sites": [["Rh", "2g", 0, 0, 0.2509], ["Ir", "1c", 0.5, 0.5, 0], ["Zn", "1d", 0.5, 0.5, 0.5]], "relaxed_in": "r²SCAN", "starting_structure": "a calculated one from the Alexandria database"}, "values": {"filled_shells": {"Rh 4d": {"electrons_per_atom": 8.4, "centre_eV": -2.93, "lower_mark_eV": -5.8, "upper_mark_eV": -0.9}, "Ir 5d": {"electrons_per_atom": 7.8, "centre_eV": -3.83, "lower_mark_eV": -6.2, "upper_mark_eV": -0.8}, "Zn 3d": {"electrons_per_atom": 10.0, "centre_eV": -7.28, "lower_mark_eV": -7.7, "upper_mark_eV": -6.4}}, "states_at_the_fermi_level_per_eV_per_atom": 0.89, "mean_states_per_eV_per_atom_in_ranges_from_the_fermi_level": {"−1.5 to 0 eV": 1.01, "−0.3 to 0 eV": 0.75, "0 to 0.3 eV": 0.96, "0 to 1.5 eV": 0.73}, "shares_at_the_fermi_level_percent": {"Rh 4d": 54, "Ir 5d": 36, "Zn 3d": 1, "the rest": 10}, "states_at_the_fermi_level_per_eV_per_atom_of_its_element": {"Rh 4d": 0.95, "Ir 5d": 1.28, "Zn 3d": 0.023}}, "ground_state": {"method": "r²SCAN", "program": "our DFT code", "energy_above_hull_meV_per_atom": 46, "magnetic_order": "none"}, "notes_on_the_results": {"notes": ["Within 1.5 eV of the Fermi level the density of states, per eV and atom and averaged over about 0.1 eV, is highest (1.45) at −1.30 eV. Within 1.5 eV of the Fermi level it is lowest (0.31) at +1.45 eV."]}, "run_times": {"this_property": ["Our DFT code, r²SCAN single point with density of states (4 atoms, 845 k-points, 5,184-point k-mesh for the density of states): 28 s on 4 vCPUs (Intel Xeon)."]}}